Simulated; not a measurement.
{"formula": "Ag2AuZn5", "space_group": "I4/mmm", "property": "optical response and colour of a metal", "method": {"name": "r²SCAN", "program": "dft", "known_error": "In our tests on 21 metals, its reflectance near 633 nm missed the measured one by 4 percentage points in the median, but by 19 to 28 in copper, TiN and AuAl₂, and in an earlier test by 38 in VN."}, "notes": ["The spectrum is that of independent particles, without local fields or spin–orbit coupling. The free electrons' damping isn't calculated, but taken as 0.1 eV. The transitions between bands are smeared by 0.1 eV, and their lifetimes, which would smooth peaks and dips, are left out.", "A reflectance is a flat surface's at normal incidence, and the colour is that of its mirror reflection in daylight. They and ε are means over polarisations. The film is free-standing and has that mean ε, and the sunlight is AM1.5G. The sphere is far smaller than the wavelength, and a value for a range is a mean over photon energy. The dip is the lowest clear local minimum from 390 to 750 nm, and its place is only rough.", "r²SCAN puts the filled d bands of Ag too high, so any transitions from them begin too low, in a true metal by some tenths of an eV.", "The lowest plasmon is taken as the first energy at which ε₁ rises through zero with an ε₂ under 2, or under 5 if that zero is sharp. The strongest peak of energy loss can lie far higher. Over 8 eV ε₁ often grazes zero, so the plasmon can be many eV wide, and another zero could have counted. Its energy hasn't been tested against measurement."], "values": {"unscreened_plasma_energy_of_free_electrons_eV": 8.8, "least_unscreened_plasma_energy_over_polarisations_eV": 8.58, "polarisation_of_plasmon_and_onset": "none, as they are those of the mean ε", "lowest_plasmon_eV": 10.67, "interband_onset_eV": null, "reflectance_percent": {"450 nm": 67, "550 nm": 70, "633 nm": 73, "650 nm": 73}, "permittivity_at_633_nm": {"ε1": -16, "ε2": 17}, "dip_in_reflectance": {"wavelength_nm": 420, "reflectance_percent": 66}, "interband_ε2": {"0.5 eV": 27, "0.75 eV": 9.9, "1 eV": 17, "1.25 eV": 11, "1.5 eV": 15, "2 eV": 16, "3 eV": 11, "5 eV": 2.7}, "plasmonic_quality_−ε1/ε2_at_633_nm": 0.96, "colour_CIELAB": {"L*": 87, "a*": 1, "b*": 3, "C*": 3}, "sunlight_absorbed_by_an_opaque_piece_percent": 21, "daylight_through_a_10_nm_film_percent": 23, "width_of_hyperbolic_range_eV": 0.0, "absorption_of_a_small_sphere_in_water_um2_per_um3": {"400 to 700 nm": 14, "700 to 1350 nm": 2.5}, "mean_interband_ε2_from_800_to_2500_nm": 14}, "structure": {"cell": {"a": 4.088, "c": 14.54}, "sites": [["Ag", "4e", 0, 0, 0.2519], ["Au", "2a", 0, 0, 0], ["Zn", "2b", 0, 0, 0.5], ["Zn", "8g", 0, 0.5, 0.1215]], "relaxed_in": "r²SCAN", "starting_structure": "a calculated one from the Alexandria database"}, "ground_state": {"method": "r²SCAN", "program": "dft", "energy_above_hull_meV_per_atom": 28, "magnetic_order": "none"}, "notes_on_the_results": {"notes": ["The free electrons' plasma energy is 8.80 eV (8.9 across c and 8.6 along c). With the transitions between bands, the lowest plasmon lies at 10.67 eV, where the mean ε₁ rises through zero and ε₂, with the free electrons' part, is 1.7.", "Up to 8 eV, the mean ε₂ of the transitions between bands has local peaks of 17 at 1.0 eV and 16 at 1.8 eV. It is already over 1 at 0.3 eV, the lowest energy that is looked at, so no onset is given. A clear window, in which it stays under 1 just above the plasmon, is looked for only where the plasmon lies under 5 eV.", "At 633 nm, depending on the polarisation, it reflects 72% across c and 75% along c, a contrast of 3 points.", "Between 0.5 and 5 eV, a small sphere of it in water absorbs with its most prominent peak at 4.88 eV, where its cross-section for each volume is 195 μm² per μm³ and ε is −3.5 + 2.2i. The sphere's plasmon needs ε₁ near −3.5 and a small ε₂."]}, "run_times": {"this_property": ["r²SCAN single point with independent-particle optics (8 atoms, 512 k-points, 98 bands, k·p interpolation between the k-points): 68 s on 4 vCPUs (AMD EPYC)."]}}